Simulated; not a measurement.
{"formula": "Ba2Y2Bi2S", "space_group": "I4/mmm", "property": "electric field gradients and quadrupole couplings", "method": {"name": "r²SCAN+rVV10", "program": "dft", "known_error": "In our tests on 74 crystals, 83 quadrupole couplings of various elements lay typically 10% from the measured ones, and within 25% four times in five, though small ones can be far off."}, "notes": ["The gradients are for atoms at rest. Vzz is the tensor's principal value of largest size. A coupling is the size of eQVzz/h, for the isotope's tabulated quadrupole moment Q (Stone, IAEA, INDC(NDS)-0833, 2021, and for Bi arXiv:2503.19488). The gradients are calculated with harder PAW data than usual, which can change the gradients at elements other than Bi by about a tenth.", "Spin–orbit coupling is left out, which can move the gradients at and beside Bi. In our tests it moved some heavy elements' by next to nothing, and Bi's in Bi₂Se₃ by over half."], "caution": "Some of these results are doubtful; see the notes after them.", "structure": {"cell": {"a": 5.196, "c": 17.837}, "sites": [["Ba", "4e", 0, 0, 0.174], ["Y", "4c", 0, 0.5, 0], ["Bi", "4e", 0, 0, 0.378], ["S", "2a", 0, 0, 0]], "relaxed_in": "r²SCAN+rVV10", "starting_structure": "a calculated one from the Alexandria database"}, "values": {"sites": {"Ba": {"Vzz_1e21_V_per_m2": -6.68, "asymmetry": 0.0, "isotope": "137Ba", "quadrupole_coupling_size_MHz": 38.1, "highest_NQR_line_MHz": 19.1}, "Y": {"Vzz_1e21_V_per_m2": -12.5, "asymmetry": 0.44}, "Bi": {"Vzz_1e21_V_per_m2": -9.58, "asymmetry": 0.0, "Vzz_axis": "along c (towards a neighbouring Ba)", "isotope": "209Bi", "quadrupole_coupling_size_MHz": 97.7, "highest_NQR_line_MHz": 16.3}, "S": {"Vzz_1e21_V_per_m2": 2.32, "asymmetry": 0.0, "isotope": "33S", "quadrupole_coupling_size_MHz": 3.89, "highest_NQR_line_MHz": 1.94}}}, "ground_state": {"method": "r²SCAN+rVV10", "program": "dft", "energy_above_hull_meV_per_atom": 57, "magnetic_order": "none"}, "notes_on_the_results": {"notes": ["By Löwdin's projections, Bi's p orbital along the axis of Vzz holds 1.34 electrons, and the two across it 1.30 each on average. These counts move charge from anions to cations, so they compare only between sites with like neighbours, and to about 0.03 electron. In our tests an imbalance of under 0.2 electron followed the gradient poorly.", "At Ba, Y and S, a coarser mesh of k-points may change the gradient by up to a quarter, or by 0.04 × 10²¹ V/m² where it is small."]}, "run_times": {"this_property": ["r²SCAN+rVV10 single point with electric field gradients, 2 runs (7 atoms, 800 eV cutoff): 25 s (800 k-points) and 39 s (1,728 k-points) on 16 vCPUs (AMD EPYC).", "r²SCAN+rVV10 single point (7 atoms, 392 k-points): 22 s on 4 vCPUs (AMD EPYC).", "Together these used 19 vCPU-minutes."]}}